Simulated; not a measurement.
{"material": "amorphous Al₀.₇Y₀.₃O₀.₉₁N₀.₃₉ on 4H-SiC", "family": "amorphous insulators on GaN and silicon carbide", "design": {"channel": "4H-SiC", "host": "Al", "guest": "Y", "share": 0.3, "nitrogen": 0.3}, "what": "one periodic stack of amorphous Al₀.₇Y₀.₃O₀.₉₁N₀.₃₉ and 4H-SiC(0001), with two interfaces", "formula": "Al35Y15C120H24N22O54Si120", "method": "Quenched from the melt with the learned potential PET-MAD, and partly relaxed in r²SCAN with the channel's inner planes held. The barriers use this stack's line-up, HSE06 edges for the channel, and dielectric-dependent PBE0 edges for the vibrating glass. The channel is two mirrored halves, whose backs are capped with hydrogen and face each other across a gap.", "check_against_measurements": {"summary": "Barriers for holes were compared with 18 photoemission values from three groups, mostly of simple oxides on GaN. A change of insulator within one group's values was 0.63 eV off, against 1.03 eV for predicting no change, but among the metal oxides alone it was hardly better than predicting no change. Barriers for electrons failed the same check (1.6 eV off, no better than no change), and oxynitrides, the interface's own dipole and the other properties are unchecked.", "properties": {"barrier for holes": {"bar": "missed, with an error in a change of 0.63 eV, where 0.5 was allowed and predicting no change gives 1.03", "least_change_taken_as_resolved": "0.65 eV"}}, "failed": {"barrier for electrons": "an error in a change of 1.63 eV, against a bar of 0.50 and 1.60 for predicting no change"}}, "known_limit": "Against 12 measured cases on GaN and SiC, ten of this method's conduction edges were within about 0.8 eV, as often high as low. MgO's was about 3 eV too low, and that of an oxide of Al and Ti 1.5 eV too high. So a change in the barrier for electrons between insulators was no better than predicting none.", "caveats": ["By our own rule, a cell is partly crystallised if its cations' strongest Bragg peak is over half a perfect crystal's. Glassy ones have 0.15 to 0.4 of it, and some lie between.", "The hybrid's gaps of these glasses can miss those of real films by about 2 eV either way. Silica's is 9.9 eV against a measured 8.9 (Afanas'ev and Stesmans, 2000), and MgO's barriers on GaN are 2.3 eV for holes and 0.1 for electrons, against a measured 1.2 and 2.8 (Supardan and colleagues, 2019)."], "against_photoemission": "This very pair wasn't compared. In the check's Al₂O₃ on 4H-SiC, the insulator's conduction edge over the channel's valence edge is 0.82 eV below one group's measured value, and the barrier for holes is 0.71 eV above one group's measured value. Nitrogen moves the valence edge, and this design may miss by another amount.", "quench_ps": 13.8, "partly_crystallised": false, "strongest_bragg_peak_of_the_cations": 0.231, "barriers_ev": {"electrons": 0.385, "holes": 1.483}, "r2scan_gap_at_one_k_point_ev": 2.808, "largest_force_left_ev_angstrom": 0.061, "structure_from_learned_potential": {"lattice_angstrom": [[9.228, 5.328, 0.0], [-9.228, 5.328, 0.0], [0.0, 0.0, 45.817]], "sites_fractional": [["Si", 0.0007, 0.5032, 0.5976], ["Si", 0.167, 0.8312, 0.5987], ["Si", 0.003, 0.0042, 0.6002], ["Si", 0.176, 0.3458, 0.5998], ["Si", 0.3364, 0.6769, 0.5952], ["Si", 0.3304, 0.1663, 0.5976], ["Si", 0.5016, 0.5111, 0.5972], ["Si", 0.6692, 0.8434, 0.5989], ["Si", 0.4985, 0.0028, 0.5971], ["Si", 0.6721, 0.3371, 0.5999], ["Si", 0.832, 0.6664, 0.5992], ["Si", 0.8394, 0.175, 0.5988], ["C", 0.1659, 0.6683, 0.5836], ["C", 0.3309, 0.0007, 0.584], ["C", 0.1671, 0.1721, 0.5853], ["C", 0.3365, 0.508, 0.5832], ["C", 0.5042, 0.8401, 0.5829], ["C", 0.5019, 0.3383, 0.5863], ["C", 0.67, 0.6753, 0.5851], ["C", 0.8379, 0.0068, 0.5857], ["C", 0.6697, 0.1705, 0.5852], ["C", 0.8344, 0.5021, 0.5841], ["C", 0.0011, 0.836, 0.5859], ["C", 0.0044, 0.3382, 0.5849], ["Si", 0.1659, 0.6668, 0.5427], ["Si", 0.3324, 0.9998, 0.543], ["Si", 0.1662, 0.1675, 0.5438], ["Si", 0.3335, 0.5008, 0.5427], ["Si", 0.5012, 0.8345, 0.5425], ["Si", 0.5006, 0.3342, 0.5439], ["Si", 0.6674, 0.6685, 0.5435], ["Si", 0.8343, 0.0013, 0.5438], ["Si", 0.6676, 0.1676, 0.5436], ["Si", 0.8332, 0.5001, 0.5433], ["Si", 0.0002, 0.8339, 0.544], ["Si", 0.0007, 0.3338, 0.5435], ["C", 0.1667, 0.5, 0.5295], ["C", 0.3333, 0.8333, 0.5295], ["C", 0.1667, 1.0, 0.5295], ["C", 0.3333, 0.3333, 0.5295], ["C", 0.5, 0.6667, 0.5295], ["C", 0.5, 0.1667, 0.5295], ["C", 0.6667, 0.5, 0.5295], ["C", 0.8333, 0.8333, 0.5295], ["C", 0.6667, 1.0, 0.5295], ["C", 0.8333, 0.3333, 0.5295], ["C", 0.0, 0.6667, 0.5295], ["C", 0.0, 0.1667, 0.5295], ["Si", 0.1667, 0.5, 0.4882], ["Si", 0.3333, 0.8333, 0.4882], ["Si", 0.1667, 1.0, 0.4882], ["Si", 0.3333, 0.3333, 0.4882], ["Si", 0.5, 0.6667, 0.4882], ["Si", 0.5, 0.1667, 0.4882], ["Si", 0.6667, 0.5, 0.4882], ["Si", 0.8333, 0.8333, 0.4882], ["Si", 0.6667, 1.0, 0.4882], ["Si", 0.8333, 0.3333, 0.4882], ["Si", 0.0, 0.6667, 0.4882], ["Si", 0.0, 0.1667, 0.4882], ["C", 0.1667, 0.6667, 0.4744], ["C", 0.3333, 0.0, 0.4744], ["C", 0.1667, 0.1667, 0.4744], ["C", 0.3333, 0.5, 0.4744], ["C", 0.5, 0.8333, 0.4744], ["C", 0.5, 0.3333, 0.4744], ["C", 0.6667, 0.6667, 0.4744], ["C", 0.8333, 0.0, 0.4744], ["C", 0.6667, 0.1667, 0.4744], ["C", 0.8333, 0.5, 0.4744], ["C", 0.0, 0.8333, 0.4744], ["C", 0.0, 0.3333, 0.4744], ["Si", 0.1667, 0.6667, 0.4332], ["Si", 0.3333, 0.0, 0.4332], ["Si", 0.1667, 0.1667, 0.4332], ["Si", 0.3333, 0.5, 0.4332], ["Si", 0.5, 0.8333, 0.4332], ["Si", 0.5, 0.3333, 0.4332], ["Si", 0.6667, 0.6667, 0.4332], ["Si", 0.8333, 0.0, 0.4332], ["Si", 0.6667, 0.1667, 0.4332], ["Si", 0.8333, 0.5, 0.4332], ["Si", 0.0, 0.8333, 0.4332], ["Si", 0.0, 0.3333, 0.4332], ["C", 1.0, 0.5, 0.4196], ["C", 0.1667, 0.8333, 0.4196], ["C", 0.0, 0.0, 0.4196], ["C", 0.1667, 0.3333, 0.4196], ["C", 0.3333, 0.6667, 0.4196], ["C", 0.3333, 0.1667, 0.4196], ["C", 0.5, 0.5, 0.4196], ["C", 0.6667, 0.8333, 0.4196], ["C", 0.5, 1.0, 0.4196], ["C", 0.6667, 0.3333, 0.4196], ["C", 0.8333, 0.6667, 0.4196], ["C", 0.8333, 0.1667, 0.4196], ["Si", 1.0, 0.5, 0.3783], ["Si", 0.1667, 0.8333, 0.3783], ["Si", 0.0, 0.0, 0.3783], ["Si", 0.1667, 0.3333, 0.3783], ["Si", 0.3333, 0.6667, 0.3783], ["Si", 0.3333, 0.1667, 0.3783], ["Si", 0.5, 0.5, 0.3783], ["Si", 0.6667, 0.8333, 0.3783], ["Si", 0.5, 1.0, 0.3783], ["Si", 0.6667, 0.3333, 0.3783], ["Si", 0.8333, 0.6667, 0.3783], ["Si", 0.8333, 0.1667, 0.3783], ["C", 0.1667, 0.6667, 0.3645], ["C", 0.3333, 0.0, 0.3645], ["C", 0.1667, 0.1667, 0.3645], ["C", 0.3333, 0.5, 0.3645], ["C", 0.5, 0.8333, 0.3645], ["C", 0.5, 0.3333, 0.3645], ["C", 0.6667, 0.6667, 0.3645], ["C", 0.8333, 0.0, 0.3645], ["C", 0.6667, 0.1667, 0.3645], ["C", 0.8333, 0.5, 0.3645], ["C", 0.0, 0.8333, 0.3645], ["C", 0.0, 0.3333, 0.3645], ["H", 0.1667, 0.6667, 0.3412], ["H", 0.3333, 0.0, 0.3412], ["H", 0.1667, 0.1667, 0.3412], ["H", 0.3333, 0.5, 0.3412], ["H", 0.5, 0.8333, 0.3412], ["H", 0.5, 0.3333, 0.3412], ["H", 0.6667, 0.6667, 0.3412], ["H", 0.8333, 0.0, 0.3412], ["H", 0.6667, 0.1667, 0.3412], ["H", 0.8333, 0.5, 0.3412], ["H", 0.0, 0.8333, 0.3412], ["H", 0.0, 0.3333, 0.3412], ["Si", 0.0053, 0.4972, 0.9997], ["Si", 0.166, 0.8347, 0.9988], ["Si", 0.9969, 0.9927, 0.9994], ["Si", 0.1621, 0.3308, 0.0003], ["Si", 0.3411, 0.6711, 0.0001], ["Si", 0.3315, 0.1669, 0.0025], ["Si", 0.4959, 0.4955, 0.999], ["Si", 0.6697, 0.8349, 0.0012], ["Si", 0.4997, 0.0016, 0.0004], ["Si", 0.6631, 0.3287, 0.0001], ["Si", 0.8325, 0.6589, 0.9978], ["Si", 0.8314, 0.1686, 0.998], ["C", 0.1703, 0.6686, 0.0124], ["C", 0.3313, 0.9994, 0.014], ["C", 0.1627, 0.1636, 0.0137], ["C", 0.3322, 0.4995, 0.0132], ["C", 0.5029, 0.8355, 0.0145], ["C", 0.4993, 0.3331, 0.0144], ["C", 0.6669, 0.6628, 0.0117], ["C", 0.8353, 0.0018, 0.0133], ["C", 0.6655, 0.1658, 0.0139], ["C", 0.8344, 0.4963, 0.0123], ["C", 0.9963, 0.8263, 0.013], ["C", 0.9987, 0.3312, 0.014], ["Si", 0.1674, 0.6672, 0.0545], ["Si", 0.3329, 0.9997, 0.0552], ["Si", 0.1654, 0.1659, 0.0551], ["Si", 0.3331, 0.5001, 0.0548], ["Si", 0.5005, 0.8339, 0.0553], ["Si", 0.5, 0.3334, 0.0553], ["Si", 0.667, 0.6657, 0.0543], ["Si", 0.834, 0.001, 0.0546], ["Si", 0.6667, 0.1665, 0.0549], ["Si", 0.8338, 0.4996, 0.0545], ["Si", 0.9989, 0.8315, 0.0546], ["Si", 0.9996, 0.3328, 0.055], ["C", 0.1667, 0.5, 0.0686], ["C", 0.3333, 0.8333, 0.0686], ["C", 0.1667, 1.0, 0.0686], ["C", 0.3333, 0.3333, 0.0686], ["C", 0.5, 0.6667, 0.0686], ["C", 0.5, 0.1667, 0.0686], ["C", 0.6667, 0.5, 0.0686], ["C", 0.8333, 0.8333, 0.0686], ["C", 0.6667, 1.0, 0.0686], ["C", 0.8333, 0.3333, 0.0686], ["C", 0.0, 0.6667, 0.0686], ["C", 0.0, 0.1667, 0.0686], ["Si", 0.1667, 0.5, 0.1099], ["Si", 0.3333, 0.8333, 0.1099], ["Si", 0.1667, 1.0, 0.1099], ["Si", 0.3333, 0.3333, 0.1099], ["Si", 0.5, 0.6667, 0.1099], ["Si", 0.5, 0.1667, 0.1099], ["Si", 0.6667, 0.5, 0.1099], ["Si", 0.8333, 0.8333, 0.1099], ["Si", 0.6667, 1.0, 0.1099], ["Si", 0.8333, 0.3333, 0.1099], ["Si", 0.0, 0.6667, 0.1099], ["Si", 0.0, 0.1667, 0.1099], ["C", 0.1667, 0.6667, 0.1237], ["C", 0.3333, 0.0, 0.1237], ["C", 0.1667, 0.1667, 0.1237], ["C", 0.3333, 0.5, 0.1237], ["C", 0.5, 0.8333, 0.1237], ["C", 0.5, 0.3333, 0.1237], ["C", 0.6667, 0.6667, 0.1237], ["C", 0.8333, 0.0, 0.1237], ["C", 0.6667, 0.1667, 0.1237], ["C", 0.8333, 0.5, 0.1237], ["C", 0.0, 0.8333, 0.1237], ["C", 0.0, 0.3333, 0.1237], ["Si", 0.1667, 0.6667, 0.1649], ["Si", 0.3333, 0.0, 0.1649], ["Si", 0.1667, 0.1667, 0.1649], ["Si", 0.3333, 0.5, 0.1649], ["Si", 0.5, 0.8333, 0.1649], ["Si", 0.5, 0.3333, 0.1649], ["Si", 0.6667, 0.6667, 0.1649], ["Si", 0.8333, 0.0, 0.1649], ["Si", 0.6667, 0.1667, 0.1649], ["Si", 0.8333, 0.5, 0.1649], ["Si", 0.0, 0.8333, 0.1649], ["Si", 0.0, 0.3333, 0.1649], ["C", 1.0, 0.5, 0.1785], ["C", 0.1667, 0.8333, 0.1785], ["C", 0.0, 0.0, 0.1785], ["C", 0.1667, 0.3333, 0.1785], ["C", 0.3333, 0.6667, 0.1785], ["C", 0.3333, 0.1667, 0.1785], ["C", 0.5, 0.5, 0.1785], ["C", 0.6667, 0.8333, 0.1785], ["C", 0.5, 1.0, 0.1785], ["C", 0.6667, 0.3333, 0.1785], ["C", 0.8333, 0.6667, 0.1785], ["C", 0.8333, 0.1667, 0.1785], ["Si", 1.0, 0.5, 0.2198], ["Si", 0.1667, 0.8333, 0.2198], ["Si", 0.0, 0.0, 0.2198], ["Si", 0.1667, 0.3333, 0.2198], ["Si", 0.3333, 0.6667, 0.2198], ["Si", 0.3333, 0.1667, 0.2198], ["Si", 0.5, 0.5, 0.2198], ["Si", 0.6667, 0.8333, 0.2198], ["Si", 0.5, 1.0, 0.2198], ["Si", 0.6667, 0.3333, 0.2198], ["Si", 0.8333, 0.6667, 0.2198], ["Si", 0.8333, 0.1667, 0.2198], ["C", 0.1667, 0.6667, 0.2336], ["C", 0.3333, 0.0, 0.2336], ["C", 0.1667, 0.1667, 0.2336], ["C", 0.3333, 0.5, 0.2336], ["C", 0.5, 0.8333, 0.2336], ["C", 0.5, 0.3333, 0.2336], ["C", 0.6667, 0.6667, 0.2336], ["C", 0.8333, 0.0, 0.2336], ["C", 0.6667, 0.1667, 0.2336], ["C", 0.8333, 0.5, 0.2336], ["C", 0.0, 0.8333, 0.2336], ["C", 0.0, 0.3333, 0.2336], ["H", 0.1667, 0.6667, 0.2569], ["H", 0.3333, 0.0, 0.2569], ["H", 0.1667, 0.1667, 0.2569], ["H", 0.3333, 0.5, 0.2569], ["H", 0.5, 0.8333, 0.2569], ["H", 0.5, 0.3333, 0.2569], ["H", 0.6667, 0.6667, 0.2569], ["H", 0.8333, 0.0, 0.2569], ["H", 0.6667, 0.1667, 0.2569], ["H", 0.8333, 0.5, 0.2569], ["H", 0.0, 0.8333, 0.2569], ["H", 0.0, 0.3333, 0.2569], ["Al", 0.9172, 0.7813, 0.7076], ["N", 0.0751, 0.9907, 0.8074], ["O", 0.0624, 0.7358, 0.9081], ["O", 0.7598, 0.8001, 0.6989], ["Al", 0.9891, 0.4101, 0.7058], ["O", 0.8178, 0.5194, 0.7892], ["O", 0.0369, 0.1912, 0.7605], ["O", 0.3934, 0.0815, 0.914], ["O", 0.6185, 0.3991, 0.7462], ["O", 0.8403, 0.4014, 0.9221], ["Y", 0.8397, 0.0039, 0.9329], ["Al", 0.4854, 0.3587, 0.7192], ["N", 0.597, 0.4914, 0.8374], ["N", 0.616, 0.938, 0.914], ["Al", 0.5252, 0.856, 0.9483], ["N", 0.1445, 0.4895, 0.902], ["Al", 0.5179, 0.8711, 0.6543], ["N", 0.1951, 0.3805, 0.6365], ["Al", 0.9808, 0.5998, 0.7631], ["O", 0.8249, 0.6131, 0.8787], ["O", 0.168, 0.814, 0.6346], ["O", 0.7609, 0.1703, 0.7727], ["O", 0.8985, 0.8531, 0.9142], ["Al", 0.1555, 0.1507, 0.7825], ["O", 0.6008, 0.071, 0.8609], ["Al", 0.7239, 0.4655, 0.9376], ["N", 0.0012, 0.2488, 0.6912], ["O", 0.514, 0.7223, 0.7342], ["O", 0.3496, 0.3816, 0.7374], ["O", 0.3271, 0.17, 0.9655], ["Al", 0.9528, 0.2992, 0.7669], ["O", 0.2964, 0.5616, 0.7852], ["Al", 0.7134, 0.4216, 0.8202], ["O", 0.3045, 0.8644, 0.6871], ["Y", 0.6088, 0.7125, 0.8257], ["Al", 0.3969, 0.4815, 0.7706], ["O", 0.482, 0.9919, 0.7361], ["O", 0.145, 0.5374, 0.6809], ["N", 0.3108, 0.9358, 0.8408], ["Al", 0.4675, 0.0335, 0.6988], ["N", 0.1545, 0.7555, 0.7748], ["N", 0.9853, 0.6918, 0.683], ["N", 0.4194, 0.1875, 0.6974], ["Al", 0.3332, 0.016, 0.9494], ["O", 0.9308, 0.2104, 0.9085], ["O", 0.3468, 0.6979, 0.6311], ["Al", 0.9151, 0.9728, 0.8269], ["O", 0.3316, 0.8032, 0.896], ["O", 0.96, 0.1332, 0.8463], ["N", 0.6823, 0.3382, 0.6377], ["Al", 0.7245, 0.5751, 0.7637], ["O", 0.2261, 0.4527, 0.8475], ["Al", 0.1542, 0.7052, 0.6696], ["O", 0.3697, 0.6939, 0.9637], ["O", 0.7656, 0.9409, 0.8045], ["Al", 0.9647, 0.3387, 0.9383], ["O", 0.0899, 0.9156, 0.8686], ["Al", 0.1936, 0.4136, 0.8107], ["Y", 0.7963, 0.1736, 0.8268], ["Al", 0.4007, 0.2332, 0.8966], ["O", 0.9863, 0.9642, 0.9639], ["O", 0.028, 0.4938, 0.9641], ["Y", 0.1909, 0.6645, 0.9345], ["O", 0.996, 0.5004, 0.6343], ["Al", 0.317, 0.3245, 0.9493], ["Y", 0.3265, 0.7555, 0.7436], ["Al", 0.2732, 0.6096, 0.8714], ["N", 0.5504, 0.2352, 0.8114], ["O", 0.4881, 0.5226, 0.6331], ["N", 0.3505, 0.1984, 0.8567], ["N", 0.4536, 0.7363, 0.8533], ["Al", 0.7222, 0.215, 0.6604], ["O", 0.4801, 0.8593, 0.784], ["Al", 0.8635, 0.5339, 0.6569], ["Y", 0.6434, 0.1616, 0.9263], ["Y", 0.1794, 0.983, 0.6644], ["O", 0.6514, 0.3293, 0.9644], ["O", 0.004, 0.0026, 0.6363], ["O", 0.3215, 0.1552, 0.6334], ["Y", 0.1414, 0.1916, 0.7191], ["O", 0.6667, 0.8669, 0.6346], ["Y", 0.9514, 0.5012, 0.8803], ["Al", 0.0392, 0.3613, 0.6558], ["O", 0.5858, 0.5995, 0.7793], ["Al", 0.1987, 0.0194, 0.8394], ["O", 0.1427, 0.6589, 0.8547], ["O", 0.8414, 0.3799, 0.6816], ["Al", 0.3506, 0.5546, 0.6499], ["N", 0.583, 0.3848, 0.9069], ["O", 0.6663, 0.8423, 0.9655], ["O", 0.4764, 0.4722, 0.9635], ["Al", 0.5726, 0.6777, 0.7015], ["O", 0.1654, 0.3271, 0.9641], ["N", 0.9937, 0.455, 0.7439], ["Y", 0.2951, 0.7576, 0.8144], ["O", 0.549, 0.5019, 0.694], ["O", 0.4635, 0.6978, 0.6754], ["Al", 0.9103, 0.8004, 0.8794], ["Al", 0.645, 0.4928, 0.875], ["O", 0.274, 0.2715, 0.9131], ["O", 0.8576, 0.1972, 0.6363], ["Al", 0.9947, 0.8126, 0.941], ["Al", 0.5156, 0.8903, 0.8797], ["O", 0.8148, 0.8257, 0.8506], ["Y", 0.8519, 0.0092, 0.671], ["N", 0.3004, 0.3228, 0.7985], ["N", 0.832, 0.1818, 0.9613], ["N", 0.1661, 0.8487, 0.9608], ["Y", 0.4943, 0.3419, 0.6561], ["O", 0.0301, 0.9779, 0.6983], ["O", 0.8373, 0.6436, 0.9594], ["N", 0.9015, 0.7267, 0.7486], ["O", 0.8126, 0.3752, 0.8439], ["N", 0.6282, 0.0377, 0.6801], ["Al", 0.4735, 0.108, 0.8435], ["Al", 0.08, 0.8784, 0.7717], ["Y", 0.6678, 0.9229, 0.7604], ["Y", 0.5649, 0.1832, 0.7646], ["O", 0.8184, 0.6423, 0.634], ["O", 0.1862, 0.0527, 0.7546], ["N", 0.4887, 0.9995, 0.9629], ["Al", 0.1987, 0.8273, 0.8759], ["Al", 0.432, 0.3225, 0.8253], ["O", 0.4876, 0.9914, 0.632], ["Y", 0.1205, 0.2802, 0.8816], ["O", 0.0085, 0.3439, 0.8036]]}, "structure_after_r2scan": {"lattice_angstrom": [[9.228, 5.328, 0.0], [-9.228, 5.328, 0.0], [0.0, 0.0, 45.817]], "sites_fractional": [["Si", 0.9996, 0.5013, 0.5976], ["Si", 0.1657, 0.829, 0.5989], ["Si", 0.0015, 0.0018, 0.5999], ["Si", 0.1745, 0.3437, 0.5998], ["Si", 0.3359, 0.6753, 0.5952], ["Si", 0.3292, 0.1645, 0.5975], ["Si", 0.5002, 0.5095, 0.5972], ["Si", 0.668, 0.8409, 0.5986], ["Si", 0.4975, 0.0007, 0.5969], ["Si", 0.6707, 0.3352, 0.5998], ["Si", 0.8306, 0.6638, 0.5992], ["Si", 0.8378, 0.1722, 0.5985], ["C", 0.1652, 0.6666, 0.5838], ["C", 0.33, 0.9991, 0.5841], ["C", 0.166, 0.1704, 0.5853], ["C", 0.3353, 0.5064, 0.5832], ["C", 0.5031, 0.8383, 0.5828], ["C", 0.5008, 0.3368, 0.5863], ["C", 0.669, 0.6732, 0.5851], ["C", 0.8367, 0.0046, 0.5856], ["C", 0.6684, 0.1686, 0.5851], ["C", 0.8335, 0.5003, 0.5841], ["C", 0.9998, 0.8336, 0.586], ["C", 0.0031, 0.3362, 0.5849], ["Si", 0.1658, 0.6665, 0.5428], ["Si", 0.3319, 0.9992, 0.5431], ["Si", 0.1659, 0.1672, 0.5438], ["Si", 0.3334, 0.5006, 0.5427], ["Si", 0.5011, 0.8341, 0.5425], ["Si", 0.5005, 0.334, 0.5438], ["Si", 0.6672, 0.6682, 0.5435], ["Si", 0.8341, 0.0009, 0.5437], ["Si", 0.6675, 0.1673, 0.5435], ["Si", 0.8332, 0.4996, 0.5433], ["Si", 0.0001, 0.8334, 0.544], ["Si", 0.0006, 0.3335, 0.5435], ["C", 0.1667, 0.5, 0.5295], ["C", 0.3333, 0.8333, 0.5295], ["C", 0.1667, 1.0, 0.5295], ["C", 0.3333, 0.3333, 0.5295], ["C", 0.5, 0.6667, 0.5295], ["C", 0.5, 0.1667, 0.5295], ["C", 0.6667, 0.5, 0.5295], ["C", 0.8333, 0.8333, 0.5295], ["C", 0.6667, 1.0, 0.5295], ["C", 0.8333, 0.3333, 0.5295], ["C", 0.0, 0.6667, 0.5295], ["C", 0.0, 0.1667, 0.5295], ["Si", 0.1667, 0.5, 0.4882], ["Si", 0.3333, 0.8333, 0.4882], ["Si", 0.1667, 1.0, 0.4882], ["Si", 0.3333, 0.3333, 0.4882], ["Si", 0.5, 0.6667, 0.4882], ["Si", 0.5, 0.1667, 0.4882], ["Si", 0.6667, 0.5, 0.4882], ["Si", 0.8333, 0.8333, 0.4882], ["Si", 0.6667, 1.0, 0.4882], ["Si", 0.8333, 0.3333, 0.4882], ["Si", 0.0, 0.6667, 0.4882], ["Si", 0.0, 0.1667, 0.4882], ["C", 0.1667, 0.6667, 0.4744], ["C", 0.3333, 0.0, 0.4744], ["C", 0.1667, 0.1667, 0.4744], ["C", 0.3333, 0.5, 0.4744], ["C", 0.5, 0.8333, 0.4744], ["C", 0.5, 0.3333, 0.4744], ["C", 0.6667, 0.6667, 0.4744], ["C", 0.8333, 0.0, 0.4744], ["C", 0.6667, 0.1667, 0.4744], ["C", 0.8333, 0.5, 0.4744], ["C", 0.0, 0.8333, 0.4744], ["C", 0.0, 0.3333, 0.4744], ["Si", 0.1667, 0.6667, 0.4332], ["Si", 0.3333, 0.0, 0.4332], ["Si", 0.1667, 0.1667, 0.4332], ["Si", 0.3333, 0.5, 0.4332], ["Si", 0.5, 0.8333, 0.4332], ["Si", 0.5, 0.3333, 0.4332], ["Si", 0.6667, 0.6667, 0.4332], ["Si", 0.8333, 0.0, 0.4332], ["Si", 0.6667, 0.1667, 0.4332], ["Si", 0.8333, 0.5, 0.4332], ["Si", 0.0, 0.8333, 0.4332], ["Si", 0.0, 0.3333, 0.4332], ["C", 1.0, 0.5, 0.4196], ["C", 0.1667, 0.8333, 0.4196], ["C", 0.0, 0.0, 0.4196], ["C", 0.1667, 0.3333, 0.4196], ["C", 0.3333, 0.6667, 0.4196], ["C", 0.3333, 0.1667, 0.4196], ["C", 0.5, 0.5, 0.4196], ["C", 0.6667, 0.8333, 0.4196], ["C", 0.5, 1.0, 0.4196], ["C", 0.6667, 0.3333, 0.4196], ["C", 0.8333, 0.6667, 0.4196], ["C", 0.8333, 0.1667, 0.4196], ["Si", 1.0, 0.5, 0.3783], ["Si", 0.1667, 0.8333, 0.3783], ["Si", 0.0, 0.0, 0.3783], ["Si", 0.1667, 0.3333, 0.3783], ["Si", 0.3333, 0.6667, 0.3783], ["Si", 0.3333, 0.1667, 0.3783], ["Si", 0.5, 0.5, 0.3783], ["Si", 0.6667, 0.8333, 0.3783], ["Si", 0.5, 1.0, 0.3783], ["Si", 0.6667, 0.3333, 0.3783], ["Si", 0.8333, 0.6667, 0.3783], ["Si", 0.8333, 0.1667, 0.3783], ["C", 0.1667, 0.6667, 0.3645], ["C", 0.3333, 0.0, 0.3645], ["C", 0.1667, 0.1667, 0.3645], ["C", 0.3333, 0.5, 0.3645], ["C", 0.5, 0.8333, 0.3645], ["C", 0.5, 0.3333, 0.3645], ["C", 0.6667, 0.6667, 0.3645], ["C", 0.8333, 0.0, 0.3645], ["C", 0.6667, 0.1667, 0.3645], ["C", 0.8333, 0.5, 0.3645], ["C", 0.0, 0.8333, 0.3645], ["C", 0.0, 0.3333, 0.3645], ["H", 0.1667, 0.6667, 0.3412], ["H", 0.3333, 0.0, 0.3412], ["H", 0.1667, 0.1667, 0.3412], ["H", 0.3333, 0.5, 0.3412], ["H", 0.5, 0.8333, 0.3412], ["H", 0.5, 0.3333, 0.3412], ["H", 0.6667, 0.6667, 0.3412], ["H", 0.8333, 0.0, 0.3412], ["H", 0.6667, 0.1667, 0.3412], ["H", 0.8333, 0.5, 0.3412], ["H", 0.0, 0.8333, 0.3412], ["H", 0.0, 0.3333, 0.3412], ["Si", 0.0037, 0.4944, 0.9997], ["Si", 0.1639, 0.8321, 0.9989], ["Si", 0.9957, 0.9911, 0.9995], ["Si", 0.1623, 0.329, 0.0003], ["Si", 0.3392, 0.6683, 0.0002], ["Si", 0.331, 0.1651, 0.0025], ["Si", 0.4947, 0.4934, 0.999], ["Si", 0.6684, 0.8329, 0.0013], ["Si", 0.499, 0.9999, 0.0005], ["Si", 0.6623, 0.3272, 0.0003], ["Si", 0.8306, 0.657, 0.998], ["Si", 0.8312, 0.167, 0.9979], ["C", 0.1686, 0.6663, 0.0124], ["C", 0.3304, 0.9976, 0.0141], ["C", 0.1623, 0.1617, 0.0137], ["C", 0.3315, 0.498, 0.0133], ["C", 0.5016, 0.8333, 0.0146], ["C", 0.4985, 0.3315, 0.0145], ["C", 0.6655, 0.6611, 0.0118], ["C", 0.8343, 0.9999, 0.0134], ["C", 0.6651, 0.1644, 0.0139], ["C", 0.8337, 0.495, 0.0123], ["C", 0.9951, 0.8248, 0.0132], ["C", 0.9986, 0.3294, 0.014], ["Si", 0.1671, 0.6667, 0.0544], ["Si", 0.3327, 0.9994, 0.0551], ["Si", 0.1651, 0.1655, 0.055], ["Si", 0.3329, 0.4998, 0.0547], ["Si", 0.5003, 0.8337, 0.0553], ["Si", 0.4998, 0.3331, 0.0552], ["Si", 0.6667, 0.6653, 0.0543], ["Si", 0.8338, 0.0008, 0.0546], ["Si", 0.6666, 0.1662, 0.0548], ["Si", 0.8337, 0.4993, 0.0544], ["Si", 0.9986, 0.8311, 0.0546], ["Si", 0.9995, 0.3323, 0.0549], ["C", 0.1667, 0.5, 0.0686], ["C", 0.3333, 0.8333, 0.0686], ["C", 0.1667, 1.0, 0.0686], ["C", 0.3333, 0.3333, 0.0686], ["C", 0.5, 0.6667, 0.0686], ["C", 0.5, 0.1667, 0.0686], ["C", 0.6667, 0.5, 0.0686], ["C", 0.8333, 0.8333, 0.0686], ["C", 0.6667, 1.0, 0.0686], ["C", 0.8333, 0.3333, 0.0686], ["C", 0.0, 0.6667, 0.0686], ["C", 0.0, 0.1667, 0.0686], ["Si", 0.1667, 0.5, 0.1099], ["Si", 0.3333, 0.8333, 0.1099], ["Si", 0.1667, 1.0, 0.1099], ["Si", 0.3333, 0.3333, 0.1099], ["Si", 0.5, 0.6667, 0.1099], ["Si", 0.5, 0.1667, 0.1099], ["Si", 0.6667, 0.5, 0.1099], ["Si", 0.8333, 0.8333, 0.1099], ["Si", 0.6667, 1.0, 0.1099], ["Si", 0.8333, 0.3333, 0.1099], ["Si", 0.0, 0.6667, 0.1099], ["Si", 0.0, 0.1667, 0.1099], ["C", 0.1667, 0.6667, 0.1237], ["C", 0.3333, 0.0, 0.1237], ["C", 0.1667, 0.1667, 0.1237], ["C", 0.3333, 0.5, 0.1237], ["C", 0.5, 0.8333, 0.1237], ["C", 0.5, 0.3333, 0.1237], ["C", 0.6667, 0.6667, 0.1237], ["C", 0.8333, 0.0, 0.1237], ["C", 0.6667, 0.1667, 0.1237], ["C", 0.8333, 0.5, 0.1237], ["C", 0.0, 0.8333, 0.1237], ["C", 0.0, 0.3333, 0.1237], ["Si", 0.1667, 0.6667, 0.1649], ["Si", 0.3333, 0.0, 0.1649], ["Si", 0.1667, 0.1667, 0.1649], ["Si", 0.3333, 0.5, 0.1649], ["Si", 0.5, 0.8333, 0.1649], ["Si", 0.5, 0.3333, 0.1649], ["Si", 0.6667, 0.6667, 0.1649], ["Si", 0.8333, 0.0, 0.1649], ["Si", 0.6667, 0.1667, 0.1649], ["Si", 0.8333, 0.5, 0.1649], ["Si", 0.0, 0.8333, 0.1649], ["Si", 0.0, 0.3333, 0.1649], ["C", 1.0, 0.5, 0.1785], ["C", 0.1667, 0.8333, 0.1785], ["C", 0.0, 0.0, 0.1785], ["C", 0.1667, 0.3333, 0.1785], ["C", 0.3333, 0.6667, 0.1785], ["C", 0.3333, 0.1667, 0.1785], ["C", 0.5, 0.5, 0.1785], ["C", 0.6667, 0.8333, 0.1785], ["C", 0.5, 1.0, 0.1785], ["C", 0.6667, 0.3333, 0.1785], ["C", 0.8333, 0.6667, 0.1785], ["C", 0.8333, 0.1667, 0.1785], ["Si", 1.0, 0.5, 0.2198], ["Si", 0.1667, 0.8333, 0.2198], ["Si", 0.0, 0.0, 0.2198], ["Si", 0.1667, 0.3333, 0.2198], ["Si", 0.3333, 0.6667, 0.2198], ["Si", 0.3333, 0.1667, 0.2198], ["Si", 0.5, 0.5, 0.2198], ["Si", 0.6667, 0.8333, 0.2198], ["Si", 0.5, 1.0, 0.2198], ["Si", 0.6667, 0.3333, 0.2198], ["Si", 0.8333, 0.6667, 0.2198], ["Si", 0.8333, 0.1667, 0.2198], ["C", 0.1667, 0.6667, 0.2336], ["C", 0.3333, 0.0, 0.2336], ["C", 0.1667, 0.1667, 0.2336], ["C", 0.3333, 0.5, 0.2336], ["C", 0.5, 0.8333, 0.2336], ["C", 0.5, 0.3333, 0.2336], ["C", 0.6667, 0.6667, 0.2336], ["C", 0.8333, 0.0, 0.2336], ["C", 0.6667, 0.1667, 0.2336], ["C", 0.8333, 0.5, 0.2336], ["C", 0.0, 0.8333, 0.2336], ["C", 0.0, 0.3333, 0.2336], ["H", 0.1667, 0.6667, 0.2569], ["H", 0.3333, 0.0, 0.2569], ["H", 0.1667, 0.1667, 0.2569], ["H", 0.3333, 0.5, 0.2569], ["H", 0.5, 0.8333, 0.2569], ["H", 0.5, 0.3333, 0.2569], ["H", 0.6667, 0.6667, 0.2569], ["H", 0.8333, 0.0, 0.2569], ["H", 0.6667, 0.1667, 0.2569], ["H", 0.8333, 0.5, 0.2569], ["H", 0.0, 0.8333, 0.2569], ["H", 0.0, 0.3333, 0.2569], ["Al", 0.9093, 0.7714, 0.7077], ["N", 0.0669, 0.974, 0.8073], ["O", 0.0569, 0.7268, 0.9077], ["O", 0.752, 0.7936, 0.7004], ["Al", 0.9834, 0.3981, 0.706], ["O", 0.8082, 0.5034, 0.7887], ["O", 0.0311, 0.1776, 0.7608], ["O", 0.3866, 0.0688, 0.9139], ["O", 0.6132, 0.3921, 0.7451], ["O", 0.8354, 0.3979, 0.9225], ["Y", 0.8335, 0.9974, 0.9331], ["Al", 0.4759, 0.3507, 0.7191], ["N", 0.5912, 0.477, 0.8376], ["N", 0.6093, 0.9278, 0.9142], ["Al", 0.5209, 0.8506, 0.9488], ["N", 0.1345, 0.4754, 0.9037], ["Al", 0.515, 0.8662, 0.6537], ["N", 0.1929, 0.3789, 0.6366], ["Al", 0.9725, 0.5849, 0.7625], ["O", 0.8143, 0.5996, 0.8808], ["O", 0.1653, 0.8106, 0.6351], ["O", 0.7587, 0.1563, 0.7741], ["O", 0.901, 0.8534, 0.9141], ["Al", 0.1487, 0.1357, 0.7825], ["O", 0.594, 0.055, 0.8603], ["Al", 0.7176, 0.4598, 0.9376], ["N", 0.9989, 0.2393, 0.6909], ["O", 0.503, 0.7152, 0.7346], ["O", 0.3415, 0.3694, 0.7387], ["O", 0.3265, 0.1657, 0.9656], ["Al", 0.9494, 0.2861, 0.7678], ["O", 0.2956, 0.5486, 0.7888], ["Al", 0.7071, 0.4075, 0.8203], ["O", 0.2954, 0.8573, 0.6889], ["Y", 0.6006, 0.6963, 0.8264], ["Al", 0.3893, 0.468, 0.7719], ["O", 0.4823, 0.9958, 0.7357], ["O", 0.1389, 0.5314, 0.6816], ["N", 0.3043, 0.92, 0.8404], ["Al", 0.4625, 0.0311, 0.6984], ["N", 0.1469, 0.741, 0.774], ["N", 0.9742, 0.6792, 0.6832], ["N", 0.4102, 0.1819, 0.6967], ["Al", 0.3304, 0.0105, 0.9497], ["O", 0.9144, 0.2018, 0.9076], ["O", 0.3477, 0.6964, 0.6311], ["Al", 0.9077, 0.9561, 0.8274], ["O", 0.3246, 0.7884, 0.8956], ["O", 0.9545, 0.1174, 0.8467], ["N", 0.68, 0.3349, 0.6378], ["Al", 0.7177, 0.5646, 0.7635], ["O", 0.2184, 0.4349, 0.8497], ["Al", 0.1457, 0.6985, 0.6704], ["O", 0.3656, 0.6893, 0.9638], ["O", 0.7568, 0.9239, 0.8051], ["Al", 0.9616, 0.3366, 0.9376], ["O", 0.0828, 0.8997, 0.8677], ["Al", 0.1889, 0.397, 0.8128], ["Y", 0.7915, 0.1592, 0.8271], ["Al", 0.3923, 0.2187, 0.8965], ["O", 0.9834, 0.9616, 0.9641], ["O", 0.0255, 0.4891, 0.9642], ["Y", 0.1861, 0.6599, 0.9347], ["O", 0.9939, 0.4964, 0.6342], ["Al", 0.3172, 0.3195, 0.949], ["Y", 0.3237, 0.7634, 0.7416], ["Al", 0.2664, 0.5958, 0.8725], ["N", 0.5449, 0.2225, 0.8112], ["O", 0.4861, 0.5204, 0.6331], ["N", 0.3456, 0.182, 0.8567], ["N", 0.4484, 0.7189, 0.8544], ["Al", 0.7171, 0.2071, 0.6596], ["O", 0.4696, 0.8541, 0.7832], ["Al", 0.857, 0.5235, 0.6563], ["Y", 0.6409, 0.1558, 0.9263], ["Y", 0.1755, 0.9811, 0.6637], ["O", 0.6502, 0.326, 0.9647], ["O", 0.0022, 0.9995, 0.6361], ["O", 0.3202, 0.1536, 0.6333], ["Y", 0.1359, 0.1799, 0.7193], ["O", 0.6649, 0.8631, 0.6345], ["Y", 0.9446, 0.4906, 0.8805], ["Al", 0.0354, 0.3564, 0.6559], ["O", 0.5789, 0.5873, 0.7795], ["Al", 0.1926, 0.0046, 0.839], ["O", 0.1366, 0.6434, 0.8549], ["O", 0.8391, 0.369, 0.6811], ["Al", 0.3488, 0.552, 0.6499], ["N", 0.5733, 0.3718, 0.9075], ["O", 0.6636, 0.8396, 0.9657], ["O", 0.4753, 0.4684, 0.9635], ["Al", 0.5641, 0.6723, 0.7021], ["O", 0.1676, 0.3236, 0.9643], ["N", 0.9804, 0.4362, 0.7442], ["Y", 0.2863, 0.7417, 0.8135], ["O", 0.535, 0.4953, 0.6944], ["O", 0.4596, 0.6956, 0.6755], ["Al", 0.9059, 0.7877, 0.8801], ["Al", 0.6358, 0.4791, 0.8754], ["O", 0.2667, 0.2583, 0.9133], ["O", 0.854, 0.1914, 0.636], ["Al", 0.9911, 0.8101, 0.9417], ["Al", 0.5095, 0.8766, 0.8798], ["O", 0.8077, 0.8093, 0.8512], ["Y", 0.848, 0.0014, 0.6706], ["N", 0.2935, 0.3062, 0.7993], ["N", 0.8323, 0.1789, 0.9611], ["N", 0.1627, 0.8443, 0.9609], ["Y", 0.4908, 0.3395, 0.6559], ["O", 0.0237, 0.9674, 0.6979], ["O", 0.8339, 0.6405, 0.9596], ["N", 0.8948, 0.7147, 0.7487], ["O", 0.807, 0.3627, 0.8441], ["N", 0.6225, 0.0321, 0.68], ["Al", 0.4671, 0.0924, 0.843], ["Al", 0.0707, 0.8635, 0.7715], ["Y", 0.6598, 0.9094, 0.7614], ["Y", 0.5738, 0.1839, 0.7644], ["O", 0.8156, 0.636, 0.6338], ["O", 0.1766, 0.0371, 0.7544], ["N", 0.4863, 0.995, 0.9631], ["Al", 0.193, 0.8135, 0.8753], ["Al", 0.4269, 0.307, 0.8256], ["O", 0.4872, 0.9891, 0.6319], ["Y", 0.1089, 0.2645, 0.8828], ["O", 0.0057, 0.3305, 0.8044]]}, "definitions": "The barrier for holes is the channel's valence edge less the insulator's, and that for electrons is the insulator's conduction edge less the channel's. By our own rule, the glass's valence edge passes over one filled level for every 20 anions, which in oxides usually puts it 0.2 to 0.7 eV under the highest, and with nitrogen can put it further. Its conduction edge passes over up to as many empty levels that are spread over fewer than ten atoms.", "run_times": ["r²SCAN and HSE06 on the channel's crystal (8 atoms): 8 s on 16 vCPUs (Intel Xeon).", "melt, quench and vibrations of the glass with PET-MAD, 6 runs (122 atoms): 3,334 to 5,099 s each on 4 vCPUs (AMD EPYC).", "r²SCAN relaxation of the glass in the DFT code, 6 runs (122 atoms): 118 to 398 s each on 16 vCPUs (AMD EPYC, Intel Xeon).", "levels of the glass in the DFT code, once with HSE06 and twice with dielectric-dependent PBE0, 6 runs (122 atoms): 185 to 794 s each on 16 vCPUs (AMD EPYC, Intel Xeon).", "melt and quench of the insulator on the channel with PET-MAD, 10 runs (294 atoms): 912 to 1,778 s each on 16 vCPUs (AMD EPYC, Intel Xeon).", "r²SCAN relaxation of the stack in the DFT code, 10 runs (390 atoms): 151 to 631 s each on 16 vCPUs (AMD EPYC, Intel Xeon)."]}